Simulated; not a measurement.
{"material": "Pd(001) on ZrSiO₄(101) (zircon structure)", "family": "metal films on oxides and halides", "design": {"metal": "Pd(001)", "substrate": "ZrSiO4(101)"}, "interface": "Pd(001) on ZrSiO₄(101) (zircon structure)", "metal_structure": "fcc", "model": "A clean film on a clean face, at 0 K. It is strained to a common cell with at least six of its atoms to a layer, and never to a smaller one or a multiple of that, even where the two lattices match, so it usually meets the face at many different sites. The work of adhesion is the work to part them, or twice the metal's surface energy if that is less. The contact angle follows from it by the Young–Dupré equation.", "method": "r²SCAN+rVV10 with PAW at 450 eV, in the DFT code. The learned potential PET-MAD searched for the face's reconstruction and the film's placing, and DFT relaxed the lowest that it found, with the ceramic's lower half held and the film's outer layers rigid. There is no dipole correction. Each material's crystal and surface energy, and an insulator's band edges, were calculated once beforehand, and aren't among this design's timed runs.", "check_against_measurements": {"summary": "The work of adhesion was compared with published wetting, mostly read at second hand (Harding 1970, Ogino 1973, Li 1992, Gladkikh 2015, and others). Nearly all is of liquid drops, whose works were divided by 0.78, the median ratio of the liquids' measured tensions to the calculated surface energies. On 46 pairs, changes were 0.73 J/m² off, against 0.84 for predicting none, but changes of substrate alone were no better than predicting none, and Fe, Co and Ni on silica came out about 1 J/m² too low. So the least change is supported only for a change of metal. A single contact angle, fitted to all pairs, does better, at 0.60. Pairs that reacted in the laboratory were left out, though some are allowed here, such as Ti on MgO. The angle was not scored, and the height and the barrier are unchecked. Three pairs that were found later, on Y₂O₃ and BaTiO₃, were missed by 0.4 to 0.6 J/m², and leave those figures nearly as they are. Only 16 of the listed crystals were compared, so the rest are unchecked, as are films of Sb, Bi and compounds.", "properties": {"work of adhesion": {"bar": "missed, with an error in a change of 0.73 J/m² where at most 0.45 was allowed, and 73% of signs right where 80% were needed", "least_change_taken_as_resolved": "0.8 J/m²"}}, "failed": {"a work of adhesion's change between two substrates": "an error in a change of 0.68 J/m², against a bar of 0.45 and 0.60 for predicting no change"}}, "caution": "Some of these results are doubtful; see the notes after them.", "work_of_adhesion_J_per_m2": 1.48, "work_to_part_J_per_m2": 1.48, "work_to_part_before_sides_relax_J_per_m2": 1.79, "work_to_part_by_PET_MAD_J_per_m2": 1.09, "given_back_as_sides_relax_J_per_m2": {"film": 0.13, "ceramic": 0.18}, "contact_angle_degrees": 107, "metal_surface_energy_J_per_m2": 2.1, "ceramic_surface_energy_mean_of_both_faces_J_per_m2": 1.92, "first_layer_above_highest_ceramic_atom_angstrom": 2.09, "first_layer_to_nearest_ceramic_atom": {"Pd–Zr": {"least_angstrom": 2.62, "mean_angstrom": 2.95, "film_atoms": 8, "film_atoms_near_the_least": 5, "near_means_within_angstrom": 0.35}, "Pd–O": {"least_angstrom": 2.15, "mean_angstrom": 2.48, "film_atoms": 8, "film_atoms_near_the_least": 5, "near_means_within_angstrom": 0.35}, "Pd–Si": {"least_angstrom": 3.2, "mean_angstrom": 3.62, "film_atoms": 8, "film_atoms_near_the_least": 5, "near_means_within_angstrom": 0.35}}, "in_the_top_angstrom_of_a_cell_of_the_bare_face": "4 O, 1 Zr and 1 Si", "area_angstrom2": 58.9, "film_principal_strains": [0.0164, -0.0435], "angle_as_laid_between_film_shortest_in_plane_bond_and_face_shortest_repeat_degrees": 0.0, "k_mesh": [5, 3, 1], "electron_barrier_with_HSE06_edges_eV": 3.55, "ceramic_HSE06_gap_on_its_mesh_eV": 6.51, "barrier_range_over_the_middle_atoms_eV": 0.68, "barrier_definition": "The bulk's HSE06 conduction edge, lined up on the electrostatic potential at the slab's middle atoms, less the slab's r²SCAN+rVV10 Fermi level. The range is the span of those atoms' line-ups. That span is between single sites of a thin, relaxed slab, and isn't the mean's error. In 173 test designs the innermost atoms alone moved the mean by at most about 0.25 eV.", "bulk_HSE06_and_r2SCAN_edges_seconds_on_16_CPUs": 24, "structure_relaxed_by_PET_MAD": {"cell_angstrom": [[5.548, 0.0, 0.0], [2.322, 10.616, 0.0], [0.0, 0.0, 26.478]], "elements": ["Zr", "Zr", "O", "O", "O", "O", "O", "O", "O", "O", "Si", "Si", "Si", "Si", "O", "O", "O", "O", "O", "O", "O", "O", "Zr", "Zr", "Zr", "Zr", "O", "O", "O", "O", "O", "O", "O", "O", "Si", "Si", "Si", "Si", "O", "O", "O", "O", "O", "O", "O", "O", "Zr", "Zr", "Pd", "Pd", "Pd", "Pd", "Pd", "Pd", "Pd", "Pd", "Pd", "Pd", "Pd", "Pd", "Pd", "Pd", "Pd", "Pd", "Pd", "Pd", "Pd", "Pd", "Pd", "Pd", "Pd", "Pd", "Pd", "Pd", "Pd", "Pd", "Pd", "Pd", "Pd", "Pd"], "positions_angstrom": [[0.808, 1.458, 5.588], [4.743, 6.766, 5.588], [1.8, 3.21, 5.5], [5.735, 8.518, 5.5], [3.356, 5.307, 5.5], [7.29, 10.615, 5.5], [4.733, 2.661, 5.89], [3.12, 7.969, 5.89], [2.374, 0.297, 6.271], [6.309, 5.605, 6.271], [2.102, 4.612, 6.243], [6.036, 9.92, 6.243], [4.793, 2.616, 7.475], [3.18, 7.924, 7.475], [0.576, 1.629, 7.636], [4.51, 6.937, 7.636], [2.226, 4.519, 7.909], [6.161, 9.827, 7.909], [3.516, 2.037, 8.271], [1.903, 7.345, 8.271], [4.976, 4.005, 8.271], [3.363, 9.313, 8.271], [2.096, 0.502, 8.592], [6.031, 5.81, 8.592], [3.2, 3.791, 9.663], [7.141, 9.111, 9.654], [0.328, 0.295, 10.014], [4.264, 5.592, 10.016], [1.802, 2.244, 10.07], [5.758, 7.544, 10.071], [1.457, 5.056, 10.343], [5.388, 10.374, 10.352], [4.726, 2.682, 10.69], [3.152, 8.005, 10.654], [0.484, 1.684, 10.838], [4.434, 6.985, 10.822], [1.603, 4.987, 11.98], [5.558, 10.294, 11.989], [2.94, 4.048, 11.991], [6.925, 9.391, 11.952], [0.501, 1.58, 12.446], [4.443, 6.874, 12.428], [5.907, 4.307, 12.756], [4.404, 9.55, 12.827], [3.366, 1.114, 12.723], [1.763, 6.447, 12.656], [4.43, 2.867, 12.814], [2.853, 8.215, 12.757], [5.975, 1.347, 14.911], [8.713, 1.313, 14.913], [8.57, 4.117, 15.056], [7.174, 6.654, 14.786], [8.241, 9.256, 15.194], [5.824, 4.169, 14.942], [9.974, 6.588, 14.696], [11.028, 9.15, 14.953], [4.519, 0.053, 17.009], [7.33, 0.029, 17.02], [7.226, 2.676, 16.971], [7.101, 5.331, 17.085], [6.847, 7.974, 17.048], [10.011, 2.694, 16.953], [9.89, 5.338, 17.038], [9.666, 7.952, 17.045], [5.853, 1.353, 19.032], [8.627, 1.353, 19.032], [8.514, 4.007, 19.032], [8.401, 6.661, 19.032], [8.288, 9.315, 19.032], [5.74, 4.007, 19.032], [11.175, 6.661, 19.032], [11.062, 9.315, 19.032], [4.523, 0.026, 20.978], [7.296, 0.026, 20.978], [7.183, 2.68, 20.978], [7.07, 5.334, 20.978], [6.958, 7.988, 20.978], [9.957, 2.68, 20.978], [9.844, 5.334, 20.978], [9.731, 7.988, 20.978]]}, "structure_relaxed_by_DFT": {"cell_angstrom": [[5.548, 0.0, 0.0], [2.322, 10.616, 0.0], [0.0, 0.0, 26.478]], "elements": ["Zr", "Zr", "O", "O", "O", "O", "O", "O", "O", "O", "Si", "Si", "Si", "Si", "O", "O", "O", "O", "O", "O", "O", "O", "Zr", "Zr", "Zr", "Zr", "O", "O", "O", "O", "O", "O", "O", "O", "Si", "Si", "Si", "Si", "O", "O", "O", "O", "O", "O", "O", "O", "Zr", "Zr", "Pd", "Pd", "Pd", "Pd", "Pd", "Pd", "Pd", "Pd", "Pd", "Pd", "Pd", "Pd", "Pd", "Pd", "Pd", "Pd", "Pd", "Pd", "Pd", "Pd", "Pd", "Pd", "Pd", "Pd", "Pd", "Pd", "Pd", "Pd", "Pd", "Pd", "Pd", "Pd"], "positions_angstrom": [[0.808, 1.458, 5.588], [4.743, 6.766, 5.588], [1.8, 3.21, 5.5], [5.735, 8.518, 5.5], [3.356, 5.307, 5.5], [7.29, 10.615, 5.5], [4.733, 2.661, 5.89], [3.12, 7.969, 5.89], [2.374, 0.297, 6.271], [6.309, 5.605, 6.271], [2.102, 4.612, 6.243], [6.036, 9.92, 6.243], [4.793, 2.616, 7.475], [3.18, 7.924, 7.475], [0.576, 1.629, 7.636], [4.51, 6.937, 7.636], [2.226, 4.519, 7.909], [6.161, 9.827, 7.909], [3.516, 2.037, 8.271], [1.903, 7.345, 8.271], [4.976, 4.005, 8.271], [3.363, 9.313, 8.271], [2.096, 0.502, 8.592], [6.031, 5.81, 8.592], [3.203, 3.787, 9.661], [7.143, 9.106, 9.651], [0.331, 0.294, 10.009], [4.267, 5.592, 10.009], [1.797, 2.242, 10.063], [5.751, 7.543, 10.06], [1.458, 5.054, 10.315], [5.392, 10.376, 10.321], [4.72, 2.676, 10.672], [3.143, 7.996, 10.635], [0.477, 1.686, 10.832], [4.427, 6.987, 10.813], [1.594, 4.982, 11.951], [5.548, 10.296, 11.958], [2.936, 4.046, 11.957], [6.911, 9.384, 11.922], [0.493, 1.584, 12.442], [4.442, 6.882, 12.42], [5.895, 4.301, 12.713], [4.376, 9.556, 12.764], [3.367, 1.114, 12.685], [1.768, 6.442, 12.62], [4.417, 2.868, 12.811], [2.843, 8.222, 12.752], [5.884, 1.299, 14.868], [8.627, 1.345, 14.889], [8.586, 4.118, 15.03], [7.177, 6.64, 14.754], [8.293, 9.219, 15.169], [5.838, 4.125, 14.928], [9.984, 6.58, 14.652], [11.092, 9.161, 14.95], [4.521, 0.04, 16.95], [7.339, 0.033, 16.976], [7.22, 2.661, 16.92], [7.088, 5.314, 17.053], [6.921, 7.958, 17.028], [10.016, 2.674, 16.914], [9.892, 5.337, 16.998], [9.745, 7.952, 17.015], [5.868, 1.348, 18.965], [8.642, 1.348, 18.965], [8.529, 4.002, 18.965], [8.416, 6.656, 18.965], [8.303, 9.31, 18.965], [5.755, 4.002, 18.965], [11.19, 6.656, 18.965], [11.077, 9.31, 18.965], [4.538, 0.021, 20.911], [7.311, 0.021, 20.911], [7.198, 2.675, 20.911], [7.086, 5.329, 20.911], [6.972, 7.983, 20.911], [9.972, 2.675, 20.911], [9.859, 5.329, 20.911], [9.746, 7.983, 20.911]]}, "notes_on_the_results": {"warnings": ["The first layer's atoms have moved sideways against one another by 0.5 Å in rms, so that layer has turned or rearranged under the rest of the film, and the results are for that structure. In PET-MAD this placing takes 1.09 J/m² to part, against a median of 1.09 for all 16.", "Relaxed from where they part, the two sides would give 1.56 J/m². The work to part is less, since a side lies lower when it's relaxed as it was first made."]}, "run_times": ["search of a film's placings with PET-MAD (80 atoms): 74 s on 16 vCPUs (AMD EPYC).", "r²SCAN+rVV10 relaxation of a slab, 5 runs (32 to 80 atoms): 77 to 284 s each on 16 vCPUs (AMD EPYC, Intel Xeon).", "r²SCAN+rVV10 levels of a slab (80 atoms): 48 s on 16 vCPUs (AMD EPYC)."]}